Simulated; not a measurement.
{"formula": "Ba3FeO5", "space_group": "Fmmm", "property": "orbital make-up of the electronic states", "method": {"name": "r²SCAN+U (U = 2.5 eV on Fe), with Löwdin's projections of the states", "program": "our DFT code", "known_error": "In our tests on eleven compounds of Cr to Ni, VASP's U, which acts on other orbitals than our DFT code's, gave the d states 1 to 9 points more of the valence edge, in one made the lowest empty state another band's, and moved the d states' centre up by up to 0.4 eV and the anion's p down by up to 0.6 in the five where those were compared, while another choice of orbitals often changes a share by 10 to 60% of itself."}, "notes": ["Our DFT code projects the states on free atoms' orbitals, made orthogonal by Löwdin's method, and our own script averages over energy, so counts and shares are approximate.", "A shell's centre is the mean energy of the middle 80% of its filled states, over all its element's atoms, and its marks are the means around their 10% and 90% points. Its count includes its share of the bonds, so a formally empty shell has one too.", "What a shell has below the lowest energy that is counted, as in the 2s bands of N, O and F, is left out, so its count can be short.", "Energies are from the Fermi level, and states are counted down to −12 eV, or −17 for Ba 5p. A shell may have gaps between its marks, so its centre is a mean and needn't be a level. Weight in a distant band can pull a mark far out, and the centre too.", "The U lowers the filled states of the shell that it acts on and raises the empty ones, so these figures depend on its size.", "Densities of states are of both spins, and are converged to about 5%, except beside narrow peaks and in dips. Those at the Fermi level are averaged over about 0.1 eV, so beside a steep edge they take in its tail.", "The rest of the states lies in shells that aren't named, such as most elements' outer s, or in no orbital, as between the atoms. Most metals' empty p shells aren't projected on, so their neighbours' counts and shares take in part of that weight.", "The empty d shell of Ba is projected on for the shares, and not for the counts.", "The d shell of Ba is wide enough to take in part of the neighbours' states, so its weight at the Fermi level can be too high.", "These states are calculated without spin–orbit coupling, which would split Ba 5p.", "The remaining notes are on the crystal's structure and ground state.", "Another structure of this formula, one from our own calculations in space group I422, lies 19 meV per atom below the crystal.", "r²SCAN+U can choose the wrong magnetic order, or give one to a crystal that really has none.", "With a U, an order of the d orbitals can distort a crystal far more than it really does."], "caution": "The crystal's structure or ground state is in some doubt; see the notes after the results.", "values": {"filled_shells": {"Ba 5p": {"electrons_per_atom": 5.9, "centre_eV": -11.43, "lower_mark_eV": -12.1, "upper_mark_eV": -10.3}, "Fe 3d": {"electrons_per_atom": 5.8, "centre_eV": -5.27, "lower_mark_eV": -6.6, "upper_mark_eV": -1.6}, "O 2p": {"electrons_per_atom": 5.2, "centre_eV": -2.27, "lower_mark_eV": -4.5, "upper_mark_eV": -0.6}}, "states_at_the_fermi_level_per_eV_per_atom": 0.28, "mean_states_per_eV_per_atom_in_ranges_from_the_fermi_level": {"−1.5 to 0 eV": 0.67, "−0.3 to 0 eV": 0.4, "0 to 0.3 eV": 0.36, "0 to 1.5 eV": 0.074}, "shares_at_the_fermi_level_percent": {"O 2p": 74, "Fe 3d": 16, "Ba 5d": 4, "the rest": 6}, "states_at_the_fermi_level_per_eV_per_atom_of_its_element": {"Ba 5d": 0.033, "Fe 3d": 0.41, "O 2p": 0.37}}, "structure": {"cell": {"a": 10.134, "b": 10.386, "c": 11.83}, "sites": [["Ba", "8f", 0.25, 0.25, 0.25], ["Ba", "8g", 0.1745, 0, 0], ["Ba", "8h", 0, 0.3221, 0], ["Fe", "8i", 0, 0, 0.2507], ["O", "8e", 0.25, 0.25, 0], ["O", "16m", 0, 0.1368, 0.1526], ["O", "16n", 0.1351, 0, 0.3463]], "relaxed_in": "r²SCAN+U (U = 2.5 eV on Fe)", "starting_structure": "a calculated one from the Alexandria database"}, "ground_state": {"method": "r²SCAN+U", "program": "our DFT code", "energy_above_hull_meV_per_atom": 26, "magnetic_order": "ferromagnetic", "kind_of_order_is_decided_in_this_method": false}, "notes_on_the_results": {"notes": ["Within 1.5 eV of the Fermi level the density of states, per eV and atom and averaged over about 0.1 eV, is highest (0.85) at −1.15 eV. Within 1.5 eV of the Fermi level it is lowest (0.000) at +1.30 eV.", "The remaining notes are on the crystal's structure and ground state.", "The crystal's relaxation began in space group I4/mcm with 18 atoms in the primitive cell, and didn't keep that symmetry.", "The magnetic order is undecided, since the lowest states are too close to rank with confidence.", "The electrons with a U may settle in several states, and this is the lowest that a search found in this cell.", "The crystal comes out as a metal with its U, which suits insulators: a U favours moments, and an order of charges or orbitals that would open a gap can be missed."]}, "run_times": {"this_property": ["Our DFT code, r²SCAN+U single point with density of states, 2 runs (18 atoms, 6×6×6 k-mesh, 11×11×11 k-mesh for the density of states, spin-polarised): 1.8 to 2.1 min each on 16 vCPUs (AMD EPYC).", "Of these, the runs added for the analysis of the shells (methods run: r²SCAN+U) used 29 vCPU-minutes.", "Of these, the runs added for the analysis of the Fermi level (methods run: r²SCAN+U) used 34 vCPU-minutes.", "A calculation may also rest on runs that weren't added for it."]}}